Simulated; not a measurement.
{"formula": "La3Ni3Zn", "space_group": "Cmcm", "property": "surface energy and work function", "of": {"face": "(0 0 1)", "terminations": ["La, with Ni at 0.29 Å beneath it as cut", "LaNi, with La at 1.99 Å beneath it as cut"]}, "method": {"name": "r²SCAN on a slab", "program": "dft", "known_error": "In our r²SCAN tests, work functions were 0.2 eV too low on average and up to 0.7 (37 faces of 16 crystals), and five elements' mean surface energies within 21% of measurement; compounds' are untested."}, "notes": ["The slab has no spin, so any moment that Ni would take up at the face is left out.", "The surface stress is rough: in our test on one face of a metal, it went from 0.8 to 1.9 N/m with the mesh and the thickness.", "The cut breaks 18.6 La–La (3.46 to 3.98 Å), 18.6 La–Ni (3.04 to 3.20 Å), 4.6 La–Zn (3.41 Å) and 4.6 Ni–Ni (2.64 Å) bonds per nm², for the two new faces together.", "The slab's two sides differ, so its energy and stress are their means, and any pair of numbers is in the order of the terminations.", "The slab is bare and stoichiometric. A learned potential (PET-OMat) chose its cut and starting positions, from which r²SCAN relaxed it, with its middle held. A reconstruction may have been missed, and no other thickness was tried."], "values": {"mean_surface_energy_J_per_m2": 0.83, "work_function_eV": [2.44, 2.6], "mean_tensile_surface_stress_averaged_over_directions_N_per_m": 1.1, "outer_atoms_move_out_from_slab_middle_A": [{"La": 0.08}, {"La": 0.2, "Ni": -0.46}]}, "structure": {"cell": {"a": 4.284, "b": 10.061, "c": 13.655}, "sites": [["La", "4c", 0, 0.0067, 0.25], ["La", "8f", 0, 0.2877, 0.1043], ["Ni", "4c", 0, 0.7034, 0.25], ["Ni", "8f", 0, 0.4286, 0.5829], ["Zn", "4a", 0, 0, 0]], "relaxed_in": "r²SCAN", "starting_structure": "a calculated one from the Materials Project", "slab": {"atoms": 14, "thickness_A": 13.7, "surface_cell": {"a": 4.28, "b": 5.47, "gamma": 66.9}}}, "ground_state": {"method": "r²SCAN", "program": "dft", "energy_above_hull_meV_per_atom": 0, "magnetic_order": "none"}, "notes_on_the_results": {"notes": ["Another cut of this face gives 0.94 J/m²."]}, "run_times": {"this_property": ["The learned potential PET-OMat, first guess at the structure, which DFT may not use (14 atoms): 8 s on 4 vCPUs (Intel Xeon).", "The learned potential PET-OMat, screening and relaxations of candidate slabs, 4 runs (at most 112 atoms): from 49 s (1 face) to 7.0 min (14 faces) on 16 vCPUs, summing to 10 min.", "r²SCAN relaxation in a fixed cell, 3 runs (cell with vacuum): from 34 s (42 atoms, 27 k-points, 6 steps) to 2.3 min (28 atoms, 36 k-points, 5 steps) on 16 vCPUs, summing to 4.6 min.", "r²SCAN relaxation in a fixed cell (14 atoms, 81 k-points, cell with vacuum, 5 steps): 89 s on 4 vCPUs (AMD EPYC 9R45).", "r²SCAN single point, 5 runs: from 44 s (28 atoms, 78 k-points, cell with vacuum) to 3.4 min (70 atoms, 24 k-points, cell with vacuum) on 16 vCPUs, summing to 8.6 min.", "r²SCAN single point, 3 runs (14 atoms): from 68 s (169 k-points, cell with vacuum) to 3.7 min (676 k-points) on 4 vCPUs, summing to 7.3 min.", "Together these used 6.8 vCPU-hours.", "These runs were for 4 cuts of its faces together."]}}